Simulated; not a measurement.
{"formula": "Mg2NiI6", "space_group": "P-31m", "property": "electric field gradients and quadrupole couplings", "method": {"name": "r²SCAN+U+rVV10 (U = 2.4 eV on Ni)", "program": "our DFT code", "known_error": "In our tests on 74 crystals, none a known magnet or with a U, 83 quadrupole couplings lay typically 10% from the measured ones, but small ones can be far off, and in four salts with nearly degenerate d orbitals Fe's Mössbauer splittings were mostly 1.6 to 3 times too large."}, "notes": ["The gradients are for atoms at rest. Vzz is the tensor's principal value of largest size. A coupling is the size of eQVzz/h, for the isotope's tabulated quadrupole moment Q (Stone, IAEA, INDC(NDS)-0833, 2021).", "Spin–orbit coupling is left out, which can move the gradients at and beside I. In our tests it moved some heavy elements' by next to nothing, and Bi's in Bi₂Se₃ by over half.", "The gradient at Ni is less sure than the known error says. In our repeats of gradients over 0.3 × 10²¹ V/m² that passed our other checks, our DFT code's and VASP's sizes differed by over a quarter at 17 of 48 sites of Ni and 12 of 44 of Ir, against 4% of all others.", "The gradients are those of the magnetic state, whose order, uneven filling of the orbitals or slight distortion can give a site a gradient or an asymmetry that the structure's symmetry forbids. Where it makes a site's atoms differ, the largest is given. An NQR line leaves out the hyperfine field of that order, which would split it.", "The remaining notes are on the crystal's structure and ground state.", "In our tests on five chlorides and bromides, the gap in r²SCAN with a U was up to 1.5 eV too narrow.", "With spin–orbit coupling a gap in r²SCAN+U+rVV10 is usually too narrow, so it needn't be nearer the real one than the gap without.", "r²SCAN+U+rVV10 can choose the wrong magnetic order, or give one to a crystal that really has none."], "caution": "The crystal's structure or ground state is in some doubt; see the notes after the results.", "values": {"sites": {"Mg": {"Vzz_1e21_V_per_m2": 0.067, "asymmetry": 0.0, "isotope": "25Mg", "quadrupole_coupling_size_MHz": 0.322, "highest_NQR_line_MHz": 0.097}, "Ni": {"Vzz_1e21_V_per_m2": 0.124, "asymmetry": 0.0, "isotope": "61Ni", "quadrupole_coupling_size_MHz": 0.486, "highest_NQR_line_MHz": 0.243}, "I": {"Vzz_1e21_V_per_m2": 11.8, "asymmetry": 0.42, "Vzz_axis": "at 13° to its shortest bond (to Ni)", "isotope": "127I", "quadrupole_coupling_size_MHz": 196, "highest_NQR_line_MHz": 56.9}}}, "structure": {"cell": {"a": 7.081, "c": 6.83}, "sites": [["Mg", "2c", "1/3", "2/3", 0], ["Ni", "1a", 0, 0, 0], ["I", "6k", 0.321, 0, 0.2384]], "relaxed_in": "r²SCAN+U+rVV10 (U = 2.4 eV on Ni)", "starting_structure": "a calculated one from the Alexandria database"}, "ground_state": {"method": "r²SCAN+U+rVV10", "program": "our DFT code", "energy_above_hull_meV_per_atom": 12, "magnetic_order": "antiferromagnetic"}, "notes_on_the_results": {"notes": ["By Löwdin's projections, I's p orbital along the axis of Vzz holds 1.79 electrons, and the two across it 1.88 each on average. These counts move charge from anions to cations, so they compare only between sites with like neighbours, and to about 0.03 electron. In our tests an imbalance of under 0.2 electron followed the gradient poorly.", "The remaining notes are on the crystal's structure and ground state.", "The ground state's band edges weren't searched for again with spin–orbit coupling, so its gap with that may be too wide."]}, "run_times": {"this_property": ["Our DFT code, r²SCAN+U+rVV10 single point with electric field gradients (18 atoms, 75 k-points, spin-polarised): 14 s on 16 vCPUs (AMD EPYC).", "Our DFT code, r²SCAN+U+rVV10 single point (18 atoms, 75 k-points, spin-polarised): 15 s on 16 vCPUs (AMD EPYC).", "Together these used 7.7 vCPU-minutes."]}}